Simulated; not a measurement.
{"formula": "K2PtTeS", "space_group": "Imm2", "property": "spin–orbit splittings at the band edges", "method": {"name": "r²SCAN with spin–orbit coupling", "program": "dft", "known_error": "In our tests on 11 semiconductors with no atom heavier than tellurium, r²SCAN's split-off energies were typically 5% under the measured ones (in Carrier and Wei, arXiv:cond-mat/0403409), while its gaps are usually too narrow, and its spin splittings have had only one test against measurement (Sakano et al., arXiv:1205.3005)."}, "notes": ["The bands, and so the gap, were made self-consistent with spin–orbit coupling, with no atom moved.", "Coordinates of k are in the reciprocal axes of the conventional cell.", "The remaining notes are on the crystal's structure and ground state.", "The gap in r²SCAN+rVV10 is typically 20 to 30% too narrow, by our tests.", "With spin–orbit coupling a gap in r²SCAN+rVV10 is usually too narrow, so it needn't be nearer the real one than the gap without."], "structure": {"cell": {"a": 3.77, "b": 9.847, "c": 7.469}, "sites": [["K", "4d", 0, 0.1945, 0], ["Pt", "2a", 0, 0, 0.4496], ["Te", "2b", 0, 0.5, 0.1914], ["S", "2b", 0, 0.5, 0.748]], "relaxed_in": "r²SCAN+rVV10", "starting_structure": "a calculated one from the Open Quantum Materials Database"}, "values": {"r²SCAN_gap_without_the_coupling_eV": 1.25, "r²SCAN_gap_with_the_coupling_eV": 1.13, "valence_top_at": "near k = (0, 0.8, 0)", "conduction_bottom_at": "near k = (0.26, 0, 0.5)", "valence_spin_splitting_meV": 30, "valence_spin_splitting_coefficient_α_eV_Å": 0.12, "conduction_spin_splitting_meV": 150}, "ground_state": {"method": "r²SCAN+rVV10", "program": "dft", "energy_above_hull_meV_per_atom": 43, "magnetic_order": "none"}, "notes_on_the_results": {"notes": ["Without the coupling, neither edge is a threefold level that lies clear of the other bands, so no split-off energy is given.", "Spins at the valence edge: the band's two branches lie 30 meV apart. The edge lies 0.128 Å⁻¹ from the zone-boundary point k = (0, 1, 0), where time reversal makes them meet, and 8.4 meV higher than the band there. Near that point they part by 2αk, with a linear coefficient α of 0.12 eV Å along [0 1 0] and next to nothing across it. The spins keep mostly to one axis, along [1 0 0]. Their component along it makes up 100% of their squared length, with each direction of k weighted by its splitting squared. Rashba's pattern makes up 47% of the spins' squared length, with the same weights.", "Spins at the conduction edge: the band's two branches lie 154 meV apart, with their spins along [0 1 0]. The edge is a valley away from the k-points at which time reversal makes them meet, so it has no linear coefficient."]}, "run_times": {"this_property": ["r²SCAN single point, 2 runs (5 atoms): 8 s (72 k-points) and 14 s (288 k-points) on 4 vCPUs (Intel Xeon).", "r²SCAN single point with band energies, 3 runs (5 atoms, 72 k-points): from 9 s (bands at 34 k-points) to 16 s (bands at 102 k-points) on 4 vCPUs (Intel Xeon), summing to 36 s.", "r²SCAN+SOC single point with band energies (5 atoms, 72 k-points, with a search for the band edges over many further k-points): 7 s on 16 vCPUs (AMD EPYC).", "Together these used 5.7 vCPU-minutes."]}}